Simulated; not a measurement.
{"formula": "Zr5C4N", "space_group": "R-3m", "property": "surface energy and work function", "of": {"face": "(1 0 -1 1)", "terminations": ["N, with Zr at 0.29 Å beneath it as cut", "Zr, with C at 0.29 Å, Zr at 0.57 Å, C at 0.85 Å, Zr at 1.14 Å, C at 1.44 Å, Zr at 1.72 Å and C at 2.00 Å beneath it as cut"]}, "method": {"name": "r²SCAN on a slab", "program": "dft", "known_error": "In our r²SCAN tests, work functions were 0.2 eV too low on average and up to 0.7 (37 faces of 16 crystals), and five elements' mean surface energies within 21% of measurement; compounds' are untested."}, "notes": ["The surface stress is rough: in our test on one face of a metal, it went from 0.8 to 1.9 N/m with the mesh and the thickness.", "The cut breaks 37.8 Zr–Zr (3.30 to 3.36 Å), 22.2 Zr–C (2.29 to 2.39 Å) and 6.7 Zr–N (2.36 Å) bonds per nm², for the two new faces together.", "The slab's two sides differ, so its energy and stress are their means, and any pair of numbers is in the order of the terminations.", "The slab is bare and stoichiometric. A learned potential (PET-OMat) chose its cut and starting positions, from which r²SCAN relaxed it, with its middle held. A reconstruction may have been missed, and no other thickness was tried."], "values": {"mean_surface_energy_J_per_m2": 3.53, "work_function_eV": [3.83, 3.39], "mean_tensile_surface_stress_averaged_over_directions_N_per_m": -0.7, "outer_atoms_move_out_from_slab_middle_A": [{"N": -0.38}, {"Zr": -0.16}]}, "structure": {"cell": {"a": 3.319, "c": 40.554}, "sites": [["Zr", "3a", 0, 0, 0], ["Zr", "6c", 0, 0, 0.2007], ["Zr", "6c", 0, 0, 0.3996], ["C", "6c", 0, 0, 0.1017], ["C", "6c", 0, 0, 0.2995], ["N", "3b", 0, 0, 0.5]], "relaxed_in": "r²SCAN", "starting_structure": "a calculated one, made by putting other elements into a structure from the Materials Project or the Crystallography Open Database and relaxing it with the learned potential PET-OMat", "slab": {"atoms": 40, "thickness_A": 11.5, "surface_cell": {"a": 3.32, "b": 13.65, "gamma": 97.0}}}, "ground_state": {"method": "r²SCAN", "program": "dft", "energy_above_hull_meV_per_atom": 10, "magnetic_order": "none"}, "notes_on_the_results": {"notes": ["Another cut of this face gives 3.31 J/m², as the mean of its two sides.", "Another cut of this face gives 3.34 J/m², as the mean of its two sides.", "Another cut of this face gives 3.4 J/m².", "The remaining notes are on the crystal's structure and ground state.", "Another structure of this formula, one from Alexandria in space group Immm, lies 10 meV per atom below the crystal."]}, "run_times": {"this_property": ["The learned potential PET-OMat, first guess at the structure, which DFT may not use (10 atoms): 9 s on 4 vCPUs (Intel Xeon).", "The learned potential PET-OMat, screening and relaxations of candidate slabs, 3 runs (at most 112 atoms): from 26 s (1 face) to 2.0 min (14 faces) on 16 vCPUs (AMD EPYC), summing to 3.9 min.", "r²SCAN relaxation in a fixed cell, 6 runs (cell with vacuum): from 19 s (20 atoms, 77 k-points, 5 steps) to 3.6 min (80 atoms, 18 k-points, 6 steps) on 16 vCPUs (AMD EPYC), summing to 11 min.", "r²SCAN single point, 2 runs: 2.8 min (10 atoms, 1,904 k-points) and 3.7 min (50 atoms, 68 k-points, cell with vacuum) on 4 vCPUs (Intel Xeon).", "r²SCAN single point, 8 runs: from 21 s (20 atoms, 170 k-points, cell with vacuum) to 3.3 min (80 atoms, 36 k-points, cell with vacuum) on 16 vCPUs (AMD EPYC), summing to 12 min.", "Together these used 7.7 vCPU-hours.", "These runs were for 6 cuts of its faces together."]}}